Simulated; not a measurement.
{"formula": "Sr4MnF10", "space_group": "I4/m", "property": "orbital make-up of the electronic states", "method": {"name": "r²SCAN+U (U = 1.7 eV on Mn), with Löwdin's projections of the states", "program": "our DFT code", "known_error": "In our tests on eleven compounds of Cr to Ni, VASP's U, which acts on other orbitals than our DFT code's, gave the d states 1 to 9 points more of the valence edge, in one made the lowest empty state another band's, and moved the d states' centre up by up to 0.4 eV and the anion's p down by up to 0.6 in the five where those were compared, while another choice of orbitals often changes a share by 10 to 60% of itself."}, "notes": ["Our DFT code projects the states on free atoms' orbitals, made orthogonal by Löwdin's method, and our own script averages over energy, so counts and shares are approximate.", "A shell's centre is the mean energy of the middle 80% of its filled states, over all its element's atoms, and its marks are the means around their 10% and 90% points. Its count includes its share of the bonds, so a formally empty shell has one too.", "What a shell has below the lowest energy that is counted, as in the 2s bands of N, O and F, is left out, so its count can be short.", "Energies are from the valence-band top, and states are counted down to −12 eV. A shell may have gaps between its marks, so its centre is a mean and needn't be a level. Weight in a distant band can pull a mark far out, and the centre too.", "The U lowers the filled states of the shell that it acts on and raises the empty ones, so these figures depend on its size.", "The shares of the highest filled and the lowest empty state are means over any states that are degenerate with them. Those within 0.3 eV can differ, since a flatter band nearby can outweigh that state.", "The empty d shell of Sr is projected on for the shares, and not for the counts.", "The d shell of Sr is wide enough to take in part of the neighbours' states, so its weight in the filled states can be too high.", "The remaining notes are on the crystal's structure and ground state.", "In our tests on five chlorides and bromides, the gap in r²SCAN with a U was up to 1.5 eV too narrow. We have tested no fluoride, whose gap may be several eV too narrow.", "r²SCAN+U can choose the wrong magnetic order, or give one to a crystal that really has none."], "caution": "Some of these results are doubtful; see the notes after them.", "structure": {"cell": {"a": 8.957, "c": 5.677}, "sites": [["Sr", "8h", 0.2035, 0.3988, 0], ["Mn", "2a", 0, 0, 0], ["F", "4d", 0, 0.5, 0.25], ["F", "16i", 0.0956, 0.1896, 0.2362]], "relaxed_in": "r²SCAN+U (U = 1.7 eV on Mn)", "starting_structure": "a calculated one from the Alexandria database"}, "values": {"filled_shells": {"Mn 3d": {"electrons_per_atom": 5.1, "centre_eV": -1.1, "lower_mark_eV": -3.5, "upper_mark_eV": -0.1}, "F 2p": {"electrons_per_atom": 5.8, "centre_eV": -2.47, "lower_mark_eV": -3.4, "upper_mark_eV": -1.7}}, "shares_within_0.3_eV_of_the_valence_band_top_percent": {"Mn 3d": 66, "F 2p": 31, "Sr 4d": 1, "the rest": 2}, "shares_within_0.3_eV_of_the_conduction_band_bottom_percent": {"F 2p": 3, "Sr 4d": 2, "the rest": 96}, "shares_of_the_highest_filled_state_percent": {"Mn 3d": 63, "F 2p": 36, "the rest": 1}, "shares_of_the_lowest_empty_state_percent": {"F 2p": 1, "Sr 4d": 1, "the rest": 98}, "other_spins_edge_below_the_valence_band_top_eV": 1.49, "other_spins_edge_above_the_conduction_band_bottom_eV": 0.42, "top_and_bottom_have_opposite_spins": false}, "ground_state": {"method": "r²SCAN+U", "program": "our DFT code", "energy_above_hull_meV_per_atom": 35, "magnetic_order": "ferromagnetic", "kind_of_order_is_decided_in_this_method": false}, "notes_on_the_results": {"notes": ["The rest of the states lies in shells that aren't named, such as most elements' outer s, or in no orbital, as between the atoms. At the conduction-band bottom it is so large that the named shells are a poor description. Most metals' empty p shells aren't projected on, so their neighbours' counts and shares take in part of that weight.", "The remaining notes are on the crystal's structure and ground state.", "The magnetic order is undecided, since the lowest states are too close to rank with confidence.", "The gap depends on the order: in r²SCAN+U and on the same k-points, another state, with opposed spins and no net moment, has a gap that is 0.24 eV wider."]}, "run_times": {"this_property": ["Our DFT code, r²SCAN+U single point with density of states, 2 runs (15 atoms, 6×6×6 k-mesh, 12×12×12 k-mesh for the density of states, spin-polarised): 53 to 56 s each on 16 vCPUs (AMD EPYC).", "Of these, the runs added for the analysis of the shells (methods run: r²SCAN+U) used 14 vCPU-minutes.", "Of these, the runs added for the analysis of the band edges (methods run: r²SCAN+U) used 15 vCPU-minutes.", "A calculation may also rest on runs that weren't added for it."]}}